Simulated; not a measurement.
{"formula": "Bi3AsS3", "space_group": "P2_1/m", "property": "spin–orbit splittings at the band edges", "method": {"name": "r²SCAN with spin–orbit coupling", "program": "dft", "known_error": "In our tests on 11 semiconductors with no atom heavier than tellurium, r²SCAN's split-off energies were typically 5% under the measured ones (in Carrier and Wei, arXiv:cond-mat/0403409), while its gaps are usually too narrow, and its spin splittings have had only one test against measurement (Sakano et al., arXiv:1205.3005)."}, "notes": ["The bands, and so the gap, were made self-consistent with spin–orbit coupling, with no atom moved.", "The remaining notes are on the crystal's structure and ground state.", "Without spin–orbit coupling, the gap in r²SCAN+rVV10 of a compound of Pb, Bi or Po can be far wider than the real one, as it is in PbTe and Bi₂Te₃.", "With spin–orbit coupling a gap in r²SCAN+rVV10 is usually too narrow, so it needn't be nearer the real one than the gap without."], "caution": "The crystal's structure or ground state is in some doubt; see the notes after the results.", "structure": {"cell": {"a": 8.153, "b": 4.124, "c": 11.46, "beta": 100.09}, "sites": [["Bi", "2e", 0.093, 0.25, 0.3542], ["Bi", "2e", 0.6017, 0.25, 0.352], ["Bi", "2e", 0.7271, 0.25, 0.9003], ["As", "2e", 0.663, 0.25, 0.6447], ["S", "2e", 0.0447, 0.25, 0.1235], ["S", "2e", 0.1647, 0.25, 0.628], ["S", "2e", 0.5217, 0.25, 0.1249]], "relaxed_in": "r²SCAN+rVV10", "starting_structure": "a calculated one from the Alexandria database"}, "values": {"r²SCAN_gap_without_the_coupling_eV": 0.56, "r²SCAN_gap_with_the_coupling_eV": 0.0}, "ground_state": {"method": "r²SCAN+rVV10", "program": "dft", "energy_above_hull_meV_per_atom": 66, "magnetic_order": "none"}, "notes_on_the_results": {"notes": ["With the coupling any gap is under 0.05 eV in this functional, so there are no band edges to tell of.", "The remaining notes are on the crystal's structure and ground state.", "The crystal's relaxation moved far from the starting structure."]}, "run_times": {"this_property": ["r²SCAN single point, 2 runs (14 atoms): 9 s (24 k-points) and 19 s (100 k-points) on 4 vCPUs (AMD EPYC).", "r²SCAN single point with band energies, 4 runs (14 atoms, 60 k-points): from 10 s (bands at 50 k-points) to 17 s (bands at 122 k-points) on 16 vCPUs (AMD EPYC), summing to 52 s.", "r²SCAN+SOC single point with band energies (14 atoms, 48 k-points, with a search for the band edges over many further k-points): 45 s on 16 vCPUs (AMD EPYC).", "Together these used 28 vCPU-minutes."]}}